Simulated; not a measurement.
{"reaction": "AsH2(SMe) → AsH2 + SMe", "what": "Loss of SMe from (methanethiolato)arsine as a radical, in the gas", "ligands": {"SMe": "methanethiolato"}, "about": "Each species is calculated as one uncharged molecule in vacuum, in its lowest form found, whatever its form in a real solid, liquid or vapour. Molecules are chosen to fill series, and some have never been made.", "series": ["Loss of SMe from MH2(SMe) as a radical, in the gas", "Loss of X from AsH2X as a radical, in the gas", "Loss of SMe from As(SMe)Z2 as a radical, in the gas"], "method": {"program": "The DFT code, in Gaussian basis sets, with all electrons and scalar relativity (X2C).", "structures": "Shapes, conformers and spins were searched with the learned potential OrbMol-v2. The lowest few of each spin were then relaxed in PBE0-D3(BJ), which also gave the harmonic vibrations. That used x2c-TZVPPall on C and H, and the energies' basis on other atoms.", "energies": "Single points on those structures, each with a search for lower electronic states, in x2c-TZVPPall (quadruple zeta from K on) with added diffuse functions, and with no counterpoise correction. Open shells are unrestricted, and so is a singlet where that lowers it. Each species has the spin that is lowest in ωB97M-V, which is the main method. ωB97M(2) is a double hybrid.", "CCSD(T)": "On restricted Hartree–Fock orbitals, in x2c-TZVPPall, plus MP2's change on going to x2c-QZVPPall with added diffuse functions. Hf to Hg instead have cc-pwCVTZ-PP and cc-pwCVQZ-PP, with core potentials. The valence is correlated, with any shells just under it, and the rest is frozen. It isn't extrapolated to a complete basis.", "thermal_terms": "An ideal gas at 1 bar, of rigid rotors with PBE0-D3(BJ)'s unscaled harmonic vibrations. The entropy of modes under about 100 cm⁻¹ is damped by Grimme's formula. Only one conformer counts, so entropies and free energies of floppy molecules are rough. All the methods share these terms, and the spin–orbit shift.", "charges_and_bond_orders": "Intrinsic charges and spin populations come from the DFT code's own form of intrinsic atomic orbitals, and bond orders are Wiberg–Mayer indices in similar orbitals.", "spin_orbit_coupling": "Only degenerate radicals' first-order lowering is counted, from their PBE0 orbitals, or for a free atom from the DFT code's built-in PBE atom."}, "check_against_measurements": "This reaction counts as unchecked, as the check had too few cases like it. On 36 measured main-group bond enthalpies (nearly all to H, halogens or alkyls, and none of them to Ga or In), ωB97M-V is off by a mean of 10 kJ/mol (3.1%), and passes the marks that were set beforehand.", "check_of_the_search": "Of 139 random reactions that were searched again, with 2.5 times the effort and other random starts, 0 of 263 species and 2 of 32 saddles came out over 4 kJ/mol lower. The largest fall in a barrier was 41 kJ/mol (13%). The reaction enthalpies moved by a mean of 0.1 kJ/mol (0.04%). That leaves out 1 whose repeat hadn't ended.", "products_less_reactants": {"enthalpy_at_298_K_kJ_per_mol": {"ωB97M-V": 237.1, "PBE0-D3(BJ)": 240.2, "r²SCAN-D4": 232.0, "ωB97M(2)": 243.7, "CCSD(T)": 236.3}, "agreement": "The 5 values agree on its sign. They span 12 kJ/mol, or 5% of ωB97M-V's.", "its_parts_kJ_per_mol": {"ωB97M-V electronic energy": 252.5, "spin–orbit shift": -2.2, "PBE0-D3(BJ) zero-point energy": -18.1, "heating to 298 K": 5.0}, "PBE0-D3(BJ)_entropy_at_298_K_J_per_mol_K": 156, "ωB97M-V_Gibbs_energy_at_1_bar_kJ_per_mol": {"298 K": 191, "500 K": 159, "700 K": 128}, "D3(BJ)_dispersion's_part_of_PBE0's_value_kJ_per_mol": 8.3}, "the_broken_bond_in_PBE0-D3(BJ)": {"ligand": "SMe", "distances_Å": {"As–S": 2.226}, "bond_order": 1.01, "relaxed_force_constant_N_per_m": 205, "ligand's_intrinsic_charge_e": -0.13, "ligand's_Bader_charge_e": -0.29, "electronic_energy_to_part_the_unrelaxed_fragments_kJ_per_mol": 256, "their_relaxation_afterwards_kJ_per_mol": {"the rest": 0, "the ligand": -1}}, "ceilings_on_the_rate": {"method": "A rough ceiling, as no path was searched: the equilibrium constant, times the rate at which the two products would rejoin if every collision of hard spheres 5 Å across did so, and at most kT/h. A barrier to rejoining, a change of spin or the need to line up makes the real rate lower, perhaps by powers of ten. It's the forward rate alone, in the high-pressure limit, so a small molecule at a reactor's pressure can be far slower, and a surface far faster. The rates aren't checked against measurements, and an error of 10 kJ/mol changes one 8-fold at 300 °C. The methods share their entropies, whose error can be tenfold too, and isn't in the spread.", "200 °C": {"log10_of_the_rate_per_s": {"ωB97M-V": -8.1, "PBE0-D3(BJ)": -8.5, "r²SCAN-D4": -7.6, "ωB97M(2)": -8.9, "CCSD(T)": -8.1}, "spread_across_methods_in_powers_of_ten": 1.3, "in_ωB97M-V": {"set_by": "the products' parting", "ΔH_kJ_per_mol": 237, "log10_of_the_prefactor_of_exp(−ΔH/RT)_per_s": 18.0}}, "300 °C": {"log10_of_the_rate_per_s": {"ωB97M-V": -3.6, "PBE0-D3(BJ)": -3.9, "r²SCAN-D4": -3.2, "ωB97M(2)": -4.2, "CCSD(T)": -3.5}, "spread_across_methods_in_powers_of_ten": 1.1, "in_ωB97M-V": {"set_by": "the products' parting", "ΔH_kJ_per_mol": 236, "log10_of_the_prefactor_of_exp(−ΔH/RT)_per_s": 17.9}}, "400 °C": {"log10_of_the_rate_per_s": {"ωB97M-V": -0.5, "PBE0-D3(BJ)": -0.7, "r²SCAN-D4": -0.1, "ωB97M(2)": -1.0, "CCSD(T)": -0.4}, "spread_across_methods_in_powers_of_ten": 0.9, "in_ωB97M-V": {"set_by": "the products' parting", "ΔH_kJ_per_mol": 236, "log10_of_the_prefactor_of_exp(−ΔH/RT)_per_s": 17.8}}}, "species": [{"species": "AsH2(SMe)", "name": "(methanethiolato)arsine", "formula": "CH5AsS", "spin": "singlet", "starts_relaxed": {"by the learned potential": 24, "by DFT, until clearly higher": 4}, "in_PBE0-D3(BJ)": {"bonds_to_the_centre": [{"ligand": "H", "count": 2, "distances_Å": {"As–H": 1.525}, "bond_order": 0.96, "relaxed_force_constant_N_per_m": 272, "ligand's_intrinsic_charge_e": -0.03}, {"ligand": "SMe", "count": 1, "distances_Å": {"As–S": 2.226}, "bond_order": 1.01, "relaxed_force_constant_N_per_m": 205, "ligand's_intrinsic_charge_e": -0.13}], "angles_degrees": {"H–As–H": [91], "H–As–S": [96, 97]}, "centre's_charge_e": {"intrinsic": 0.19, "Bader": 0.83}, "dipole_moment_D": 1.69, "highest_filled_level_eV": -6.82, "orbital_gap_eV": 6.13, "zero_point_energy_kJ_per_mol": 143.7, "entropy_at_298_K_J_per_mol_K": 313, "strongest_harmonic_infrared_bands_[cm⁻¹,km/mol]": [[390, 15], [727, 19], [1005, 26], [2159, 197], [3053, 19]], "atoms_Å": "As 0.000 0.000 0.000; H 0.432 -1.175 0.870; H -1.471 -0.268 0.298; C -0.785 -2.635 -1.569; S 0.066 -1.087 -1.941; H -1.812 -2.446 -1.259; H -0.789 -3.224 -2.487; H -0.259 -3.187 -0.791"}}, {"species": "AsH2", "name": "arsenic dihydride", "formula": "H2As", "spin": "doublet", "⟨S²⟩_in_ωB97M-V": 0.753, "starts_relaxed": {"by the learned potential": 8, "by DFT, until clearly higher": 3}, "in_PBE0-D3(BJ)": {"bonds_to_the_centre": [{"ligand": "H", "count": 2, "distances_Å": {"As–H": 1.523}, "bond_order": 1.0, "relaxed_force_constant_N_per_m": 280, "ligand's_intrinsic_charge_e": -0.01}], "angles_degrees": {"H–As–H": [91]}, "centre's_charge_e": {"intrinsic": 0.02, "Bader": 0.55}, "centre's_intrinsic_spin_population": 1.05, "dipole_moment_D": 0.19, "highest_filled_level_eV": -6.86, "orbital_gap_eV": 3.76, "zero_point_energy_kJ_per_mol": 32.2, "entropy_at_298_K_J_per_mol_K": 225, "strongest_harmonic_infrared_bands_[cm⁻¹,km/mol]": [[1001, 18], [2181, 99], [2194, 110]], "atoms_Å": "As 0.000 0.000 0.000; H -0.343 -0.314 1.450; H 1.233 -0.890 0.081"}}, {"species": "SMe", "name": "methanethiyl radical", "formula": "CH3S", "smiles": "C[S]", "spin": "doublet", "⟨S²⟩_in_ωB97M-V": 0.753}], "run_times": ["search over shapes, conformers and spins, with the learned potential OrbMol-v2, 3 runs (3 to 8 atoms): 10 to 40 s each on 4 vCPUs (AMD EPYC, Intel Xeon).", "PBE0-D3(BJ) relaxations and vibrations, in the DFT code, 3 runs (3 to 8 atoms): 29 to 170 s each on 4 vCPUs (AMD EPYC).", "single points in four functionals, with PBE0's charges and bond orders, in the DFT code, 3 runs (3 to 8 atoms): 12 to 51 s each on 4 vCPUs (AMD EPYC).", "CCSD(T) in a triple-zeta basis, and MP2 in a quadruple-zeta one, in the DFT code (8 atoms): 20 s on 8 vCPUs (AMD EPYC).", "CCSD(T) in a triple-zeta basis, and MP2 in a quadruple-zeta one, in the DFT code, 2 runs (3 to 5 atoms): 5 to 15 s each on 4 vCPUs (AMD EPYC).", "PBE0-D3(BJ) single points of the two unrelaxed fragments, in the DFT code (3 atoms): 8 s on 4 vCPUs (AMD EPYC)."]}